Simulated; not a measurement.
{"material": "amorphous SiO₂/largely crystalline HfO₂ with an oxide layer of 75% Ta and 25% Pr", "family": "dipole layers between amorphous silica and largely crystalline hafnia", "design": {"dopant": "Pr", "codopant": "Ta", "share": 75}, "added_cations_1e14_per_cm2": {"Pr": 1.81, "Ta": 5.44}, "method": "Learned potentials made this structure. NEP89 quenched the two films, and PET-MAD relaxed them, and then, with every mass set to 25 u, melted the middle of the stack at 5000 K, held it at 3200 K for 4.5 ps, cooled it to 1400 K in 9 ps and then to 100 K, and relaxed it. r²SCAN in our DFT code at 500 eV (PAW, Γ point, dipole correction) then relaxed it for up to 12 steps, towards 0.12 eV/Å. Atoms tagged 0 stayed where the potentials put them, and those tagged 2 moved as one body. The undoped stacks' and crystalline oxides' values were calculated beforehand in our DFT code, with the same PAW files. A threshold shift is the vacuum step of a blank, which is the same stack with a layer of HfO₂, less this stack's. The learned potential is poor for open 4f shells, so it melted La in place of Pr, and only the DFT relaxation tells the two apart. There Pr is trivalent, with its 4f electrons held in the core, so their levels are left out of the gap.", "check_against_measurements": "This method missed its check: for six elements, differences between mean shifts were 0.32 V off, where 0.25 was allowed and predicting no change gives 0.44. That supports a large change's direction, and not its size. The other quantities are unchecked. No measured shift was compared for Pr.", "limits": "There is no silicon channel, gate metal or fixed charge, and the layer was put at the interface by hand. The potentials have no explicit long-range electrostatics. PET-MAD's energies favour large dipoles more than r²SCAN's do, so it probably exaggerates differences between layers. The slab's free faces can set its gap. The melt's height is fixed by an assumed volume for each oxide, which the added thickness mostly repeats.", "note": "This is one small glass. Its step scatters from glass to glass by 0.6 to 1.2 V, depending on the layer, so only the mean of many is a prediction. A state's shares are as our DFT code divides it among the atoms, and another division would give other shares.", "caution": "Some of these results are doubtful; see the notes after them.", "zero_of_the_shifts": "The blank only adds HfO₂ to HfO₂, which should shift nothing, yet its vacuum step lies 0.26 ± 0.05 V from that of the stack with no layer, for an unknown cause. So the zero of these shifts is unsure by about that much, and those from the blank were mostly more negative than the measured ones. This layer's mean shift is negative from the blank and positive from the stack with no layer, so the calculation doesn't show which way it moves a threshold.", "threshold_shift_of_all_cells_V": {"mean": -0.26, "standard_error": 0.074, "cells": 127, "mean_from_the_stack_with_no_layer": 0.009}, "r2SCAN": {"vacuum_step_hafnia_less_silica_eV": -2.549, "slab_gap_eV": 3.035, "highest_filled_state_shares": {"O": 0.95, "Si": 0.03, "Hf": 0.0, "Pr": 0.01, "Ta": 0.01}, "lowest_empty_state_shares": {"O": 0.38, "Si": 0.0, "Hf": 0.28, "Pr": 0.0, "Ta": 0.33}, "threshold_shift_V": 0.621, "largest_force_left_eV_per_angstrom": 0.054, "dopants": {"Pr": {"effective_coordination_number": 5.18, "oxygen_bond_angstrom": 2.405, "share_of_its_oxygens_on_Si": 0.36, "share_of_its_oxygens_on_Hf": 0.55}, "Ta": {"effective_coordination_number": 4.81, "oxygen_bond_angstrom": 1.935, "share_of_its_oxygens_on_Si": 0.27, "share_of_its_oxygens_on_Hf": 0.54}}, "Si_O_Si_bridges": 42, "oxygens_on_one_Si": 12, "O_O_bonds": 0}, "structure_from_the_learned_potentials": {"cell_angstrom": [10.5, 10.5, 30.0], "elements": "O O O O Si O O Si Si Si O O Si O O O O Si Si O O O O O Si Si O Si O O O O O Si Si Si O Si Si Si Si O O O O O O Si O O O O O O O O O O Si Si Si O O Si O O Si O O O Si O O O O O Hf O O Hf O O O O Hf O O O O O O O Hf O Hf O Hf O O Hf O O Hf Hf Hf Hf O Hf Hf O O Hf O O Hf O O O O O O Hf Hf O Hf O O O O O Hf Hf Hf O O Hf O Hf O O Hf O O O O O O O O O O Pr Ta O Ta O Ta O Ta O O O O Ta O O O Pr O Ta", "tags": "10110100000110001001000101100101011111111000110110010101111011101001000121111222212212211111221112221112111221121212212121112112121222221221122211111111111111111111111111", "positions_angstrom": [[3.784, 6.299, 12.482], [8.428, 9.501, 7.548], [1.16, 2.281, 9.77], [0.946, 5.391, 10.558], [6.46, 1.243, 6.071], [7.493, 6.475, 11.837], [7.334, 5.438, 5.788], [0.918, 10.482, 6.585], [5.293, 10.36, 8.316], [8.407, 6.592, 6.247], [3.147, 2.494, 6.154], [9.584, 4.933, 12.278], [6.92, 7.934, 11.339], [2.041, 4.934, 6.125], [6.105, 4.55, 8.038], [6.341, 0.931, 7.664], [5.103, 0.064, 9.907], [0.314, 2.493, 8.398], [7.405, 8.448, 8.243], [1.895, 10.249, 10.061], [0.814, 1.424, 7.308], [8.409, 8.034, 5.416], [5.873, 8.886, 7.855], [4.819, 5.192, 10.275], [0.693, 5.272, 6.992], [4.784, 1.502, 10.601], [5.571, 1.799, 11.969], [3.574, 0.929, 6.2], [9.287, 2.164, 8.791], [5.205, 2.64, 9.553], [3.861, 0.274, 7.675], [3.291, 1.723, 11.062], [2.281, 0.068, 5.687], [0.642, 9.473, 9.392], [4.386, 2.569, 16.185], [0.613, 5.469, 12.141], [0.838, 6.979, 12.625], [1.44, 6.664, 9.716], [9.087, 1.254, 10.124], [7.994, 5.001, 12.283], [1.836, 1.187, 10.785], [7.872, 6.982, 7.739], [10.147, 10.115, 5.637], [5.003, 0.852, 5.401], [7.224, 9.024, 12.612], [0.508, 7.983, 9.935], [0.218, 3.897, 7.657], [7.118, 2.207, 11.781], [9.46, 0.039, 13.457], [9.927, 5.966, 6.221], [1.153, 6.205, 8.22], [5.355, 7.726, 11.008], [7.592, 0.254, 5.411], [3.163, 2.652, 15.16], [3.555, 4.084, 8.165], [7.532, 1.187, 10.558], [4.532, 8.274, 14.785], [7.382, 3.759, 11.395], [10.29, 1.347, 12.898], [6.264, 4.364, 6.406], [4.215, 6.546, 10.981], [9.83, 10.341, 9.868], [2.99, 7.046, 10.011], [4.898, 4.13, 9.079], [9.588, 1.948, 11.541], [6.743, 2.852, 5.957], [3.355, 4.049, 6.539], [1.235, 0.967, 12.281], [0.94, 9.397, 7.789], [4.732, 4.597, 5.851], [8.635, 9.6, 5.938], [7.552, 8.431, 9.897], [4.527, 9.544, 22.783], [5.82, 0.089, 14.688], [7.965, 9.14, 18.467], [4.646, 6.107, 19.383], [7.189, 7.556, 17.229], [7.296, 0.797, 24.543], [1.998, 9.542, 22.577], [0.756, 2.544, 24.165], [7.295, 7.8, 24.555], [3.067, 5.382, 15.697], [7.295, 4.293, 24.549], [4.852, 4.298, 24.592], [4.494, 8.4, 19.266], [4.852, 7.792, 24.594], [4.531, 2.546, 22.778], [6.052, 7.801, 20.485], [8.144, 0.785, 20.966], [8.464, 4.675, 20.845], [3.412, 4.228, 21.012], [0.126, 10.007, 17.482], [6.0, 2.545, 24.172], [9.774, 9.543, 22.786], [2.62, 5.863, 20.381], [3.224, 7.869, 20.887], [8.06, 2.597, 20.083], [4.854, 0.796, 24.594], [7.247, 6.053, 22.594], [5.999, 9.544, 24.175], [7.671, 6.382, 18.897], [2.94, 0.796, 20.973], [1.483, 3.643, 14.664], [0.75, 6.045, 24.168], [1.185, 1.991, 20.763], [1.631, 9.379, 20.543], [0.303, 0.293, 20.596], [3.412, 7.794, 23.063], [5.995, 6.045, 24.175], [10.067, 2.79, 19.684], [5.689, 6.282, 16.862], [8.66, 7.796, 23.076], [4.447, 1.11, 16.92], [7.245, 9.546, 22.59], [6.512, 5.695, 20.366], [4.529, 6.046, 22.775], [10.108, 4.298, 24.596], [0.629, 3.793, 16.58], [2.049, 7.798, 24.541], [2.396, 5.199, 18.477], [9.776, 6.048, 22.782], [9.684, 6.33, 20.044], [8.718, 0.127, 17.265], [0.742, 5.047, 20.422], [3.415, 4.296, 23.06], [10.011, 5.537, 18.211], [7.923, 1.563, 18.387], [2.002, 2.547, 22.577], [8.681, 7.862, 20.975], [2.049, 4.291, 24.534], [7.299, 9.45, 20.431], [3.417, 0.795, 23.06], [8.663, 4.296, 23.075], [10.109, 0.796, 24.594], [9.778, 2.548, 22.782], [0.754, 9.542, 24.167], [6.272, 3.639, 19.914], [8.666, 0.796, 23.072], [2.049, 0.792, 24.531], [5.492, 8.905, 17.347], [0.839, 3.93, 18.51], [1.999, 6.051, 22.581], [10.106, 7.793, 24.599], [7.251, 2.55, 22.588], [2.705, 9.619, 18.87], [5.854, 2.934, 15.516], [10.474, 2.416, 14.095], [7.601, 1.798, 13.318], [7.523, 4.504, 13.78], [4.327, 3.65, 17.441], [0.74, 7.758, 19.696], [4.442, 1.945, 19.39], [7.621, 3.041, 15.001], [2.124, 2.466, 19.093], [3.963, 5.631, 17.278], [7.922, 9.279, 15.755], [9.88, 5.592, 16.26], [2.575, 9.531, 15.98], [1.572, 8.741, 17.358], [0.397, 5.467, 14.753], [0.679, 7.318, 16.596], [8.576, 4.083, 16.198], [3.236, 7.496, 17.724], [7.656, 10.22, 14.093], [8.243, 1.262, 15.61], [1.648, 4.417, 12.868], [5.481, 10.178, 19.794], [2.496, 7.085, 14.075], [8.462, 6.757, 15.985], [4.597, 9.699, 15.857]]}, "structure_after_r2SCAN": {"cell_angstrom": [10.5, 10.5, 30.0], "elements": "O O O O Si O O Si Si Si O O Si O O O O Si Si O O O O O Si Si O Si O O O O O Si Si Si O Si Si Si Si O O O O O O Si O O O O O O O O O O Si Si Si O O Si O O Si O O O Si O O O O O Hf O O Hf O O O O Hf O O O O O O O Hf O Hf O Hf O O Hf O O Hf Hf Hf Hf O Hf Hf O O Hf O O Hf O O O O O O Hf Hf O Hf O O O O O Hf Hf Hf O O Hf O Hf O O Hf O O O O O O O O O O Pr Ta O Ta O Ta O Ta O O O O Ta O O O Pr O Ta", "tags": "10110100000110001001000101100101011111111000110110010101111011101001000121111222212212211111221112221112111221121212212121112112121222221221122211111111111111111111111111", "positions_angstrom": [[3.79, 6.261, 12.452], [8.428, 9.501, 7.548], [1.158, 2.268, 9.773], [0.966, 5.36, 10.536], [6.46, 1.243, 6.071], [7.48, 6.41, 11.812], [7.334, 5.438, 5.788], [0.918, 10.482, 6.585], [5.293, 10.36, 8.316], [8.407, 6.592, 6.247], [3.147, 2.494, 6.154], [9.568, 4.865, 12.209], [6.929, 7.876, 11.306], [2.041, 4.934, 6.125], [6.105, 4.55, 8.038], [6.341, 0.931, 7.664], [5.095, 0.055, 9.907], [0.314, 2.493, 8.398], [7.405, 8.448, 8.243], [1.925, 10.228, 10.035], [0.814, 1.424, 7.308], [8.409, 8.034, 5.416], [5.873, 8.886, 7.855], [4.833, 5.181, 10.275], [0.693, 5.272, 6.992], [4.77, 1.49, 10.595], [5.574, 1.747, 11.96], [3.574, 0.929, 6.2], [9.287, 2.164, 8.791], [5.196, 2.641, 9.567], [3.861, 0.274, 7.675], [3.283, 1.707, 11.077], [2.281, 0.068, 5.687], [0.66, 9.456, 9.384], [4.313, 2.443, 16.142], [0.582, 5.433, 12.103], [0.786, 6.945, 12.584], [1.447, 6.651, 9.712], [9.092, 1.223, 10.1], [7.979, 4.93, 12.244], [1.839, 1.16, 10.764], [7.872, 6.982, 7.739], [10.147, 10.115, 5.637], [5.003, 0.852, 5.401], [7.222, 8.956, 12.584], [0.525, 7.971, 9.946], [0.218, 3.897, 7.657], [7.118, 2.142, 11.749], [9.459, -0.036, 13.43], [9.927, 5.966, 6.221], [1.153, 6.205, 8.22], [5.362, 7.704, 10.983], [7.592, 0.254, 5.411], [3.103, 2.522, 15.102], [3.555, 4.084, 8.165], [7.54, 1.121, 10.536], [4.476, 8.168, 14.701], [7.373, 3.692, 11.359], [10.286, 1.273, 12.866], [6.264, 4.364, 6.406], [4.222, 6.531, 10.958], [9.851, 10.32, 9.856], [2.996, 7.033, 9.998], [4.898, 4.13, 9.079], [9.58, 1.903, 11.53], [6.743, 2.852, 5.957], [3.355, 4.049, 6.539], [1.226, 0.883, 12.251], [0.94, 9.397, 7.789], [4.732, 4.597, 5.851], [8.635, 9.6, 5.938], [7.572, 8.408, 9.893], [4.279, 9.335, 22.716], [5.787, 0.022, 14.618], [7.832, 8.937, 18.417], [4.415, 5.921, 19.318], [7.028, 7.356, 17.2], [7.048, 0.588, 24.476], [1.75, 9.333, 22.51], [0.508, 2.335, 24.098], [7.048, 7.591, 24.487], [2.928, 5.219, 15.63], [7.048, 4.084, 24.482], [4.605, 4.089, 24.524], [4.289, 8.23, 19.186], [4.605, 7.583, 24.527], [4.284, 2.337, 22.711], [5.846, 7.611, 20.369], [7.941, 0.573, 20.904], [8.238, 4.432, 20.804], [3.181, 4.048, 20.949], [-0.003, 9.901, 17.362], [5.753, 2.336, 24.105], [9.527, 9.334, 22.719], [2.34, 5.697, 20.335], [3.052, 7.703, 20.82], [7.853, 2.369, 19.995], [4.606, 0.588, 24.527], [6.999, 5.844, 22.527], [5.752, 9.335, 24.108], [7.465, 6.137, 18.856], [2.721, 0.603, 20.901], [1.454, 3.582, 14.624], [0.503, 5.836, 24.101], [0.991, 1.809, 20.658], [1.384, 9.15, 20.503], [0.103, 0.102, 20.514], [3.165, 7.585, 22.996], [5.748, 5.836, 24.108], [9.84, 2.545, 19.533], [5.509, 6.111, 16.844], [8.412, 7.587, 23.009], [4.37, 0.988, 16.888], [6.998, 9.337, 22.523], [6.263, 5.488, 20.286], [4.282, 5.837, 22.708], [9.86, 4.089, 24.529], [0.539, 3.73, 16.496], [1.801, 7.589, 24.474], [2.172, 5.073, 18.414], [9.528, 5.839, 22.715], [9.456, 6.047, 20.063], [8.56, -0.04, 17.2], [0.531, 4.697, 20.387], [3.168, 4.087, 22.993], [9.883, 5.432, 18.186], [7.643, 1.327, 18.334], [1.755, 2.338, 22.51], [8.424, 7.627, 20.917], [1.802, 4.082, 24.467], [7.092, 9.252, 20.34], [3.17, 0.586, 22.993], [8.416, 4.088, 23.008], [9.861, 0.587, 24.527], [9.531, 2.339, 22.715], [0.507, 9.333, 24.1], [6.05, 3.411, 19.847], [8.418, 0.587, 23.005], [1.801, 0.583, 24.464], [5.386, 8.769, 17.264], [0.636, 3.749, 18.43], [1.752, 5.842, 22.514], [9.859, 7.584, 24.531], [7.004, 2.341, 22.521], [2.422, 9.399, 18.796], [5.778, 2.847, 15.501], [10.467, 2.342, 14.062], [7.599, 1.727, 13.29], [7.519, 4.425, 13.749], [4.162, 3.508, 17.407], [0.573, 7.37, 20.025], [4.253, 1.797, 19.313], [7.554, 2.961, 14.975], [1.935, 2.293, 18.996], [3.776, 5.475, 17.245], [7.843, 9.18, 15.682], [9.807, 5.528, 16.205], [2.52, 9.496, 15.805], [1.496, 8.718, 17.146], [0.284, 5.394, 14.685], [0.574, 7.241, 16.514], [8.498, 3.989, 16.189], [3.09, 7.38, 17.585], [7.648, 10.158, 14.029], [8.191, 1.176, 15.586], [1.634, 4.411, 12.863], [5.264, 9.994, 19.713], [2.469, 6.952, 14.028], [8.337, 6.641, 15.96], [4.575, 9.604, 15.742]]}, "notes_on_the_results": {"known_limit": "Where our DFT code holds a lanthanide's 4f shell in the core, it uses pslibrary's PAW files with an added f projector. That projector was set by agreement with VASP, so a repeat in VASP isn't wholly independent. "}, "run_times": ["melt and quench of 2 cells with the learned potential PET-MAD, 64 runs (170 atoms): 3,091 to 5,997 s each on 4 vCPUs (AMD EPYC, Intel Xeon).", "r²SCAN relaxation in our DFT code, 128 runs (170 atoms): 136 to 836 s each on 16 vCPUs (AMD EPYC, Intel Xeon).", "HSE06 single point in our DFT code, 4 runs (170 atoms): 491 to 578 s each on 16 vCPUs (AMD EPYC)."]}